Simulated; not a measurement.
{"formula": "Co3Ga4", "space_group": "R-3m", "property": "electron–phonon coupling and superconductivity", "method": {"name": "An attempt at harmonic phonons and their coupling to the electrons by linear response in r²SCAN, without spin–orbit coupling, and then at the isotropic Eliashberg equations, with an assumed μ* of 0.13, the conventional value (arXiv:cond-mat/9604124), which we take at the phonons' root mean square energy", "program": "dft", "known_error": "In our tests on 39 superconductors it gave 0.3 to 5.5 times the measured transition temperature, and typically 1.3 times, on 20 its λ was typically 1.5 times the value inferred from experiment, and a few metals that hardly superconduct, or don't, got transitions of up to 12 K."}, "notes": ["With an eighth of the points on the mesh for the Fermi surface, λ comes out within 1%. The full mesh's density of states is within 3% of the converged one. The phonons' own mesh wasn't refined. At q = (0, 0, 1.5) and q = (0.5, 0, 0.5) in the reciprocal axes of the cell that is given, where a distortion would double the primitive cell, the phonons are merely interpolated, so an instability there could be missed.", "The remaining notes are on the crystal's structure and ground state.", "r²SCAN puts the magnetic metals Cr, Fe and Co too low in energy beside many of their compounds, so one that has been made can seem unstable, most of all where that element is among its competing phases."], "caution": "Some of these results are doubtful; see the notes after them.", "values": {"electron_phonon_coupling_lambda": null, "superconducting_temperature_K": null}, "structure": {"cell": {"a": 4.016, "c": 19.319}, "sites": [["Co", "3a", 0, 0, 0], ["Co", "6c", 0, 0, 0.2544], ["Ga", "6c", 0, 0, 0.1292], ["Ga", "6c", 0, 0, 0.3811]], "relaxed_in": "r²SCAN", "starting_structure": "a calculated one from the Alexandria database"}, "ground_state": {"method": "r²SCAN", "program": "dft", "energy_above_hull_meV_per_atom": 34, "magnetic_order": "antiferromagnetic"}, "notes_on_the_results": {"notes": ["No value is given. The ground state has moments, which a run in PBEsol didn't keep, and this calculation is of the crystal without them.", "The run's numbers follow all the same. They may be far off.", "The DFT code relaxed the crystal again in r²SCAN, where its volume is 0.8% smaller. Linear response gave its harmonic phonons and their coupling to the electrons, on a mesh that stands for a supercell 11 Å wide. The electrons' smearing of 0.4 eV, with which the phonons were calculated, can hide a weak charge-density wave. For the sums over the Fermi surface, the phonons and their coupling were interpolated onto a much denser mesh.", "Coupling: λ = 0.25, with 0.74 states per eV per atom at r²SCAN's Fermi level. The density of states is averaged over much less than 0.1 eV, and a mean over that range differs from it. The phonons that couple have a logarithmic mean of 18.9 meV and a root mean square of 21.4 meV, so λ⟨ω²⟩ = 115 meV². That product goes inversely as the mass of the atoms that move, so it weighs light atoms most, and compares the strength of scattering only between crystals of like masses. The highest phonon is 36.6 meV.", "Phonons under 19.8 meV give half of λ. By wavevector, the 45% of the zone that couples most strongly gives half. The three lowest of the 21 branches give 20%. By the atoms that move, Co gives 0.10 and Ga gives 0.15.", "Transition: the isotropic Eliashberg equations give none down to 0.1 K with an assumed repulsion of μ* = 0.13, or even 0.10.", "The coupling makes the electrons 1 + λ = 1.25 times as heavy, and with that their heat capacity over the temperature is γ = 15.18 mJ/(mol K²) per formula unit. The bands alone give a plasma energy of E = 4.3 eV and a Fermi speed of v = 0.35 × 10⁶ m/s, in the mean over directions. With no isotropic transition, no gap, penetration depth or coherence length is given.", "The remaining notes are on the crystal's structure and ground state.", "DFT often gives a metal weak moments that the real one lacks, so this one's may not be real.", "In its magnetic order, a distortion shifts atoms by up to 0.01 Å, which is averaged out in the structure that is given."]}, "run_times": {"this_property": ["r²SCAN single point, 2 runs (7 atoms): 5 s (108 k-points) and 16 s (1,323 k-points) on 4 vCPUs (AMD EPYC).", "r²SCAN relaxation (7 atoms, 500 k-points, 5 steps): 14 s on 4 vCPUs (AMD EPYC).", "r²SCAN DFPT electron–phonon coupling with its ground state, Boltzmann resistivity and Eliashberg equations (7 atoms, 432 k-points, 16-point q-mesh, 8,192-point fine k- and q-mesh): 27 min on 60 vCPUs (Intel Xeon).", "Together these used 27 vCPU-hours."]}}